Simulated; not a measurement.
{"formula": "SrGa2Sb2", "space_group": "R-3m", "property": "surface energy and work function", "of": {"face": "(0 0 0 1)", "termination": "Ga, with Sb at 1.02 Å beneath it as cut"}, "method": {"name": "r²SCAN+rVV10 on a slab", "program": "dft", "known_error": "In our r²SCAN tests, work functions were 0.2 eV too low on average and up to 0.7 (37 faces of 16 crystals), and five elements' mean surface energies within 21% of measurement; compounds' are untested."}, "notes": ["The surface stress is rough: in our test on one face of a metal, it went from 0.8 to 1.9 N/m with the mesh and the thickness.", "The cut breaks 6.1 Ga–Ga (2.43 Å) bonds per nm², for the two new faces together.", "The slab is bare and stoichiometric. A learned potential (PET-OMat) chose its cut and starting positions, from which r²SCAN+rVV10 relaxed it. A reconstruction may have been missed, and no other thickness was tried.", "The values leave out spin–orbit coupling."], "caution": "Some of these results are doubtful; see the notes after them.", "structure": {"cell": {"a": 4.351, "c": 26.609}, "sites": [["Sr", "3a", 0, 0, 0], ["Ga", "6c", 0, 0, 0.4544], ["Sb", "6c", 0, 0, 0.2505]], "relaxed_in": "r²SCAN+rVV10", "starting_structure": "a calculated one, made by putting other elements into a structure from the Materials Project or the Crystallography Open Database and relaxing it with the learned potential PET-OMat", "slab": {"atoms": 20, "thickness_A": 17.7, "surface_cell": {"a": 4.35, "b": 7.54, "gamma": 90.0}}}, "values": {"surface_energy_J_per_m2": 0.87, "work_function_eV": null, "tensile_surface_stress_averaged_over_directions_N_per_m": -0.2, "outer_atoms_move_out_from_slab_middle_A": {"Ga": {"least": -0.69, "greatest": 0.64}}}, "ground_state": {"method": "r²SCAN+rVV10", "program": "dft", "energy_above_hull_meV_per_atom": 12, "magnetic_order": "none"}, "notes_on_the_results": {"notes": ["The crystal has next to no gap, but the slab has one of 0.22 eV, and its Fermi level is taken at the middle of that. So its levels are unreliable, and aren't given as values.", "Relaxing doubles the face's cell.", "The remaining notes are on the crystal's structure and ground state.", "The crystal lies 12 meV per atom above another structure of this formula, one built by analogy with a form of SrGa₂As₂, in space group P2/m.", "The ground state's bands, in r²SCAN+rVV10, touch or overlap only slightly, and that functional can close a real gap."]}, "run_times": {"this_property": ["The learned potential PET-OMat, first guess at the structure, which DFT may not use (5 atoms): 9 s on 4 vCPUs (AMD EPYC).", "The learned potential PET-OMat, screening and relaxations of candidate slabs, 3 runs (at most 112 atoms): from 24 s (1 face) to 2.5 min (12 faces) on 16 vCPUs (AMD EPYC), summing to 3.7 min.", "r²SCAN+rVV10 relaxation in a fixed cell, 3 runs (cell with vacuum): from 52 s (20 atoms, 45 k-points, 6 steps) to 89 s (25 atoms, 36 k-points, 10 steps) on 16 vCPUs, summing to 3.8 min.", "r²SCAN+rVV10 single point, 5 runs: from 19 s (20 atoms, 104 k-points, cell with vacuum) to 57 s (25 atoms, 78 k-points, cell with vacuum) on 16 vCPUs, summing to 3.1 min.", "r²SCAN+rVV10 single point (5 atoms, 1,404 k-points): 96 s on 4 vCPUs (Intel Xeon).", "r²SCAN+rVV10 single point with band energies, 2 runs (cell with vacuum): 65 s (20 atoms, 104 k-points, bands at 26 k-points) and 85 s (25 atoms, 78 k-points, bands at 21 k-points) on 16 vCPUs (Intel Xeon).", "Together these used 3.6 vCPU-hours.", "These runs were for 3 cuts of its faces together."]}}